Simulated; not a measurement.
{"formula": "MgNi2WO6", "space_group": "R3", "property": "relaxed structure and formation energy", "method": {"name": "r²SCAN+U (U = 2.4 eV on Ni and 3 eV on W)", "program": "dft", "known_error": "On oxides and halides with a U in our tests, it missed measured formation enthalpies by 0.03 eV per atom and volumes by 1% on average. Its competing phases and elements may have used any of our builds. Put on one zero, their energies agreed within 0.13 meV per atom in nine of ten, but about one magnetic run in fifty ended in another state."}, "notes": ["A learned potential took the relaxation's first steps, and DFT finished it. No distortion of lower symmetry was looked for, except any that an order of spins or orbitals brings, so the crystal may be unstable against one.", "The values with spin–orbit coupling rest on a further run, with no atom moved and the spins started along c. All the others leave it out.", "The hull is built from a list of measured and predicted phases of these elements, in the same method. Most of those were relaxed by a learned potential and then loosely by DFT, which in a few left the potential's cell as it was.", "The energies of the metals with a U, and of O₂, F₂ and Cl₂, each have a shift that is fitted to measured formation enthalpies.", "A label such as Ni1 counts that element's sites, in the structure's order.", "The formation energy is relative to hcp Mg, Ni's fitted energy, W's fitted energy and O₂'s fitted energy.", "Our list of phases has no other structure of this formula, so none was compared.", "Its gap is called direct or indirect in the zone of the magnetic cell, which is twice as large as the crystal's primitive cell and folds its bands.", "The formation energy isn't corrected for spin–orbit coupling.", "In our tests on oxides of divalent Mn or Ni, the gap in r²SCAN with a U was mostly too narrow, by up to 1.8 eV.", "r²SCAN+U can choose the wrong magnetic order, or give one to a crystal that really has none."], "values": {"formation_energy_eV_per_atom": -1.993, "energy_above_hull_meV_per_atom": 63, "band_gap_eV": 2.94, "gap_is_direct": false, "least_direct_gap_eV": 2.98, "density_g_per_cm3": 6.72, "volume_Å3_per_atom": 10.41, "magnetic_order": "antiferromagnetic", "kind_of_order_is_decided_in_this_method": true, "net_moment_μB_per_formula_unit": 0.0, "band_gap_with_spin_orbit_eV": 2.85, "dimensions_of_bonding": 3, "is_polar": true, "nearest_neighbours_Å": {"W–O": 1.87, "Mg–O": 2.01, "Ni–O": 2.01}, "neighbours": {"Mg": "6 O (3 at 2.01 and 3 at 2.21 Å) [MgO₆ octahedron, angles 80 to 101°]", "Ni1": "6 O (3 at 2.01 and 3 at 2.15 Å) [NiO₆ octahedron, angles 80 to 104°]", "Ni2": "6 O (3 at 2.07 and 3 at 2.08 Å) [NiO₆ octahedron, angles 77 to 101°]", "W": "6 O (3 at 1.87 and 3 at 1.99 Å) [WO₆ octahedron, angles 81 to 98°]", "O1": "1 W at 1.87 Å, 2 Ni at 2.07 and 2.15 Å and 1 Mg at 2.21 Å", "O2": "1 W at 1.99 Å, 1 Mg at 2.01 Å and 2 Ni at 2.01 and 2.08 Å"}, "shortest_distances_of_other_pairs_Å": {"Ni–W": 2.77, "Mg–Ni": 2.88, "Mg–W": 3.69, "Ni–Ni": 3.72}, "lowest_mixture_of_other_formulas": [{"formula": "MgWO4", "space_group": "P2/c", "share_of_atoms": 0.6, "formation_energy_eV_per_atom": -2.603, "structure_is_from": "the Materials Project"}, {"formula": "NiO", "space_group": "Fm-3m", "share_of_atoms": 0.4, "formation_energy_eV_per_atom": -1.234, "structure_is_from": "the Materials Project"}], "energy_above_that_mixture_meV_per_atom": 63}, "structure": {"cell": {"a": 5.095, "c": 13.888}, "sites": [["Mg", "3a", 0, 0, 0], ["Ni", "3a", 0, 0, 0.2076], ["Ni", "3a", 0, 0, 0.7053], ["W", "3a", 0, 0, 0.506], ["O", "9b", 0, 0.3605, 0.7735], ["O", "9b", 0.0053, 0.7096, 0.6011]], "relaxed_in": "r²SCAN+U (U = 2.4 eV on Ni and 3 eV on W)", "before_relaxation": {"source": "a calculated one from the Alexandria database", "space_group": "R3", "cell": {"a": 5.158, "c": 14.065}, "sites": [["Mg", "3a", 0, 0, 0], ["Ni", "3a", 0, 0, 0.2062], ["Ni", "3a", 0, 0, 0.7059], ["W", "3a", 0, 0, 0.5069], ["O", "9b", 0.0017, 0.3615, 0.7715], ["O", "9b", 0.0069, 0.7084, 0.5994]]}}, "notes_on_the_results": {"notes": ["Through its 6 O, Mg shares a face with 1 Ni, edges with 3 Ni, and corners with 3 Ni and 6 W. Through its 6 O, Ni1 shares a face with 1 Mg, edges with 3 W, and corners with 3 Mg and 6 Ni (Ni–O–Ni 126 to 131°). Through its 6 O, Ni2 shares a face with 1 W, edges with 3 Mg, and corners with 6 Ni (Ni–O–Ni 126 to 131°) and 3 W. Through its 6 O, W shares a face with 1 Ni, edges with 3 Ni, and corners with 6 Mg and 3 Ni.", "Occupations of the d shells' natural orbitals, out of 1 for each spin, with U = 2.4 eV on Ni and 3 eV on W: Ni1, majority 1.00 × 2, 0.99 × 3 and minority 1.00 × 2, 0.99, 0.15 × 2; Ni2, majority 1.00 × 2, 0.99 × 3 and minority 1.00 × 2, 0.99, 0.15 × 2; W, majority 0.40 × 2, 0.33 × 3 and minority 0.40 × 2, 0.32 × 3."]}, "run_times": {"relaxation_and_ground_state": ["The learned potential PET-OMat, first guess at the structure, which DFT may not use (10 atoms): 7 s on 4 vCPUs (AMD EPYC).", "r²SCAN+U single point, 8 runs: from 4 s (10 atoms, 98 k-points, light settings) to 11 s (10 atoms, 128 k-points, spin-polarised, light settings) on 4 vCPUs (AMD EPYC), summing to 61 s.", "r²SCAN+U single point, 9 runs (spin-polarised): from 6 s (10 atoms, 8×8×8 k-mesh) to 38 s (20 atoms, 256 k-points) on 16 vCPUs (AMD EPYC), summing to 2.2 min.", "r²SCAN+U relaxation, 4 runs (spin-polarised): from 5 s (10 atoms, 98 k-points, 6 steps) to 1.9 min (20 atoms, 256 k-points, 4 steps) on 16 vCPUs (AMD EPYC), summing to 2.3 min.", "r²SCAN+U single point with band energies, 3 runs (20 atoms, 256 k-points, spin-polarised): from 11 s (bands at 46 k-points) to 21 s (bands at 30 k-points) on 16 vCPUs (AMD EPYC), summing to 53 s.", "r²SCAN+U single point with band energies (20 atoms, 32 k-points, bands at 12 k-points, spin-polarised): 21 s on 4 vCPUs (AMD EPYC).", "r²SCAN+U+SOC single point with band energies (20 atoms, 32 k-points, bands at 12 k-points): 16 s on 16 vCPUs (AMD EPYC).", "Together these used 97 vCPU-minutes."]}}